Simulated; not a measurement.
{"formula": "Cu2ZnSiS4", "space_group": "Pmn2_1", "property": "point defect", "of": {"defect": "S vacancy", "site": ["S", "4b", 0.2371, 0.8341, 0.8712]}, "method": {"name": "r²SCAN supercell at one k-point, searched from several starting structures in PBEsol, corrected for its size, and set against HSE06's band edges", "program": "VASP 6.6.1, with our DFT code for the band edges and the permittivity, and pydefect 0.10.1 for the correction", "known_error": "Seven anion vacancies' levels were 0.6 eV from measured ones on average; formation energies were 0.5 eV off for Schottky and Frenkel pairs, nearly all in halides, and a like calculation of neutral oxygen vacancies was 0.8 eV off."}, "notes": ["The remaining notes are on the crystal's structure and ground state.", "r²SCAN puts Cu's and Ag's filled d levels too high, so such a compound's gap is typically 0.6 to 1.1 eV too narrow, and can close."], "caution": "Some of these results are doubtful; see the notes after them.", "values": {"host_band_gap_eV": 2.67, "stable_charges": [2, 0, -1, -2], "further_charges_may_be_stable": true, "transition_levels": [{"charges": "+2/0", "above_valence_band_eV": 0.42, "below_conduction_band_eV": 2.25}, {"charges": "0/-1", "above_valence_band_eV": 1.54, "below_conduction_band_eV": 1.12}, {"charges": "-1/-2", "above_valence_band_eV": 2.04, "below_conduction_band_eV": 0.63}], "formation_energy_with_fermi_level_at_valence_band_top_eV": {"+2": 1.5, "+1": 2.33, "0": 2.34, "-1": 3.88, "-2": 5.92}, "formation_energy_with_fermi_level_in_mid_gap_eV": 2.34, "growth_for_these_energies": {"favours_the_defect": "most", "chemical_potentials_from_elements_at_0_K_eV": {"S": -1.06}, "in_equilibrium_with": ["solid Cu₄Si from our own calculations", "solid SiS₂ from the Materials Project", "solid ZnS from the Materials Project"]}, "opposite_growth": {"chemical_potentials_from_elements_at_0_K_eV": {"S": -0.48}, "in_equilibrium_with": ["solid SiS₂ from the Materials Project", "solid ZnS from the Materials Project", "solid Cu₃SiS₄ from Alexandria"], "adds_to_formation_energy_eV": 0.57}, "unpaired_electrons": {"+2": 0, "0": 0, "-1": 1, "-2": 0}, "capture_of_a_carrier": {"charge_before": -1, "captures": "hole", "zero_phonon_line_eV": 1.54, "relaxation_energy_eV": 0.33, "mean_phonon_energy_meV": null, "huang_rhys_factor": null, "classical_barrier_to_nonradiative_capture_eV": null, "emission_peak_if_radiative_eV": 1.22, "emission_width_at_300_K_eV": 0.32}}, "structure": {"cell": {"a": 7.311, "b": 6.41, "c": 6.116}, "sites": [["Cu", "4b", 0.248, 0.1717, 0], ["Zn", "2a", 0, 0.3483, 0.4908], ["Si", "2a", 0, 0.6702, 0.9897], ["S", "2a", 0, 0.3553, 0.8738], ["S", "2a", 0, 0.6804, 0.3405], ["S", "4b", 0.2371, 0.8341, 0.8712]], "relaxed_in": "r²SCAN", "starting_structure": "a measured one from the Crystallography Open Database"}, "ground_state": {"method": "r²SCAN", "program": "our DFT code", "energy_above_hull_meV_per_atom": 0, "magnetic_order": "none"}, "notes_on_the_results": {"notes": ["Charges from +2 to −2 were calculated, in a supercell of 64 atoms whose images lie 11.5 Å apart. There, at one mean-value k-point, away from Γ, VASP relaxed 15 defect structures with PBEsol, and then, with r²SCAN, the best at each charge that the defect held. A relaxation stops, often at its first step in the second functional, once it is predicted to gain under 4 meV more in the first or 8 meV in the second, and that gain is counted. One that runs out of steps may have up to 50 meV left. The size correction (after Kumagai and Oba) uses a static permittivity of 8.2 to 9.2 by axis. Of three sites it is on the one that is lowest at a charge of +2, by 0.04 and 0.29 eV in PBEsol. Its other charges were started only there, and on another site its levels may differ.", "Aligned by the mean electrostatic potential, HSE06's valence-band top lies 0.72 eV below r²SCAN's, and its conduction-band bottom 0.14 eV above r²SCAN's, whose gap is 1.80 eV with the supercell's settings. Unless it is said below, a deep level stays put while those edges move, so its depth changes by that edge's shift.", "The level (+2/0) takes more than one electron at once (negative U), and there the charge +1 lies 0.41 eV higher.", "At a charge of +2, its nearest Si (at first 2.15 Å away) moves about 0.95 Å outwards, its 2 nearest Cu (at first 2.27 to 2.30 Å away) move about 0.65 Å outwards, and its nearest Zn (at first 2.37 Å away) moves about 0.75 Å outwards. At a charge of 0, its nearest Si (at first 2.15 Å away) moves about 0.25 Å inwards, its 2 nearest Cu (at first 2.27 to 2.30 Å away) move about 0.55 Å outwards, and its nearest Zn (at first 2.37 Å away) moves about 0.55 Å inwards. At a charge of −1, with one unpaired electron and 60% of the atoms' spin on two Cu, one Si and one Zn, one Cu atom nearby moves 1.3 Å towards the site, and then has 1 Si at 2.37 Å, 1 Cu at 2.44 Å, 1 Zn at 2.50 Å and 1 S at 2.58 Å, while one other Cu atom moves 0.9 Å. At a charge of −2, one Cu atom nearby moves 1.4 Å towards the site, and then has 1 Si at 2.26 Å, 1 Zn at 2.41 Å, 1 Cu at 2.44 Å and 1 S at 2.60 Å, while one other Cu atom moves 1.0 Å.", "At a charge of −1 the defect can capture a hole from the valence-band top, which frees 1.54 eV. The atoms then rearrange, by 19.3 amu^½ Å in mass-weighted distance, and give 0.33 eV to phonons, so the emission peaks at 1.22 eV. Of that relaxation, 0.06 eV is the correction for the cell's size, mostly for the ions' polarisation beyond it. The motion and its forces are only those within the cell. An atom moves by 1.5 Å or more, so that distance is too long if a like site lies nearer. By the forces that set off that motion, the phonons' mean energy is 26 meV, and so the Huang–Rhys factor is 13. That makes the band 0.22 eV wide at half its height in the cold, and 0.32 eV at 300 K. The two states' parabolas cross 1.1 eV up, which is the classical barrier to capture without light. Any error in HSE06's gap passes into these energies. One pair of parabolas doesn't describe so long a move, so the phonons' energy, the Huang–Rhys factor and the barrier can't be trusted. In our tests in GaN, this method's emission peaks were 0.15 to 0.9 eV too low.", "A separate search, for the crystal's doping limits, found this defect lower, with a formation energy at the valence-band top of 3.62 eV at a charge of −1, though perhaps on another site. So a stable charge or a level may be missing or wrong here.", "The level (+2/0) lies inside r²SCAN's own valence band, and would leave the gap if it moved with that edge to HSE06's. Only the nearest neighbours are listed, so longer bonds may be left out. HSE06 often makes so wide a gap too narrow, by a few tenths of an eV or, in the widest, by over 2 eV, so levels may lie further from one edge or both than is given, and one just inside the true gap may be missed. The edges' error also passes into the formation energies of charged states, and of those with a shallow or localised carrier.", "Another form of this crystal is 2 meV per atom lower, so this one may be unstable to a distortion that this supercell can't hold."]}, "run_times": {"this_property": ["Our DFT code, r²SCAN single point (16 atoms, 36 k-points): 14 s on 4 vCPUs (AMD EPYC).", "Our DFT code, HSE06 single point with band energies (16 atoms, 36 k-points, bands at 1 k-point): 91 s on 16 vCPUs (AMD EPYC).", "Our DFT code, r²SCAN single point with band energies (16 atoms, 64 k-points, bands at 4 k-points): 20 s on 4 vCPUs (AMD EPYC).", "Our DFT code, r²SCAN DFPT Γ-point phonons, permittivity and Born charges with their ground state (16 atoms, 54 k-points, 54-point k-mesh for the density and further k-points of its own for the field's response): 68 s on 16 vCPUs (AMD EPYC).", "pydefect, finite-size charge corrections, 17 runs: 1 to 2 s each on 4 vCPUs, summing to 33 s.", "Its runs, timed or not, include those on the perfect crystal, and any on an element, but not those behind its hull of competing phases."]}}